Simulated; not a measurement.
{"formula": "CuIn2S4", "space_group": "I-4", "property": "lattice thermal conductivity", "of": {"temperature_K": 600}, "method": {"name": "the phonons' Boltzmann equation with three-phonon, four-phonon and isotope scattering but none by electrons or spins, and wave-like tunnelling between branches, on forces from r²SCAN", "program": "The DFT code, phono3py 4.13 and FourPhonon 1.3, with our own scripts for the force constants", "known_error": "In our tests near 300 K, some in PBEsol, crystals that were too anharmonic for this method or had imaginary modes came out at 0.3 to 4 times the measured value."}, "notes": ["The crystal is taken as perfectly ordered, and any mixing of its elements on one kind of site, as in a solid solution, would usually lower the conductivity, and greatly if their masses differ widely.", "An element's sites are numbered in the order in which the structure lists them.", "The supercells' electrons are smeared by 0.2 eV, which weakens any anomaly that comes from the Fermi surface.", "Wavevectors q are in the reciprocal axes of the conventional cell."], "caution": "Some of these results are doubtful; see the notes after them.", "values": {"conductivity_W_per_m_K": null}, "structure": {"cell": {"a": 5.394, "c": 11.268}, "sites": [["Cu", "2a", 0, 0, 0], ["In", "2b", 0, 0, 0.5], ["In", "2c", 0, 0.5, 0.25], ["S", "8g", 0.216, 0.2518, 0.874]], "relaxed_in": "r²SCAN", "starting_structure": "a calculated one from the Open Quantum Materials Database"}, "ground_state": {"method": "r²SCAN", "program": "dft", "energy_above_hull_meV_per_atom": 101, "magnetic_order": "ferromagnetic", "kind_of_order_is_decided_in_this_method": false}, "notes_on_the_results": {"notes": ["The conductivity isn't settled, since in displacements as large as thermal motion's at 600 K the cubic forces are 32.9% of the harmonic ones, and we trust force constants of the lattice at rest only up to 30%. Its phonons' widths are on average 4.7% of their frequencies. The fitted force constants give no imaginary phonon.", "The solution itself came to 1.66 W/(m K), as a mean over directions. That and the figures below may be far off, and count as no values. In our tests, crystals that were too anharmonic mostly came out at 0.4 to 0.9 times their measured conductivities, but CuI at 4 times. The force constants were fitted to the forces in 202 randomly displaced supercells, without the long-range forces of Born charges, which need a gap.", "By direction, the solution came to 1.47 W/(m K) in the plane of a and b, and 2.03 along c.", "The forces are those of the ferromagnetic state that was calculated, at 0 K. Heat that the spins carry is left out, and so is their scattering of phonons. That scattering would lower the lattice's part, above all where the spins are disordered. In r²SCAN the crystal has no gap, or one of under 0.1 eV. Heat that electrons carry, which is most of a good metal's, is left out, and so is their scattering of phonons. In our test, InAs, InSb and black phosphorus, whose calculated gaps are under 0.1 eV, came within 13% of their measured conductivities. Cu, TiC and θ-TaN came within 15% of the lattice's part in published calculations that have that scattering, but W was 4 times as high. Al was about 2 to 3.5 times as high as published even without it. TiN, HfN, TaC and NbC, which were checked for their high values, were 4 to 9 times as high as published lattice parts.", "The heat capacity is 1.73 MJ/(m³ K). In displacements as large as classical thermal motion's, the cubic forces are 33% of the harmonic ones. The strongest bonds set that figure, which says little of a loosely held atom. Over all the modes, most of which carry little heat, the phonons' widths are on average 4.7% of their frequencies. Four-phonon collisions make 23% of the scattering of those that carry the heat.", "Half of the heat is carried by phonons below 36 cm⁻¹, and nine tenths below 62, in a spectrum that reaches 319 and whose widest gap runs from 119 to 203. Half is carried by free paths of over 22 nm, in modes that hold 1.0% of the heat capacity. Half is carried by phonons that are faster than 2.0 km/s, and half by those that live longer than 10 ps. These medians follow whichever modes still carry the heat, so more scattering can raise them.", "By frequency, 18% of the heat is carried below 20 cm⁻¹, and from there, in steps of 10 cm⁻¹, the shares are 21, 21, 19, 9, 5 and 3%, with 5% above 80. By branch, counted from the lowest at each wavevector, the first 6 carry 28, 31, 31, 3, 2 and 1%, and the other 15 together 3%.", "These are the 8 modes with the largest shares of the heat on this mesh of 1,690 wavevectors, each with its number of equivalent wavevectors, its frequency, speed and lifetime, and their joint share: branch 3 at q = (1/13, 0, 1/5), ×8, 28 cm⁻¹, 3.6 km/s, 22 ps, 3.7%; branch 3 at q = (1/13, 1/13, 1/5), ×8, 34 cm⁻¹, 3.6 km/s, 19 ps, 2.8%; branch 3 at q = (1/13, 0, 0), ×4, 15 cm⁻¹, 3.1 km/s, 42 ps, 2.6%; branch 2 at q = (1/13, 0, 0), ×4, 11 cm⁻¹, 2.2 km/s, 75 ps, 2.3%; branch 2 at q = (1/13, 0, 1/5), ×8, 17 cm⁻¹, 2.2 km/s, 31 ps, 2.0%; branch 3 at q = (0, 0, 1/5), ×2, 21 cm⁻¹, 3.4 km/s, 38 ps, 1.9%; branch 1 at q = (1/13, 0, 0), ×4, 10 cm⁻¹, 2.2 km/s, 54 ps, 1.7%; branch 3 at q = (2/13, 0, 1/5), ×8, 39 cm⁻¹, 3.2 km/s, 14 ps, 1.5%. The modes nearest Γ also stand for the longer waves that the mesh misses, so their shares, and those of the lowest frequencies, depend on the mesh. The four-phonon rates are sampled at random, so the lifetime and share of a mode that is scattered mostly that way can be far off.", "It would be 31% higher without four-phonon scattering, the same with one isotope of each element, and 1% lower by relaxation times, which treat every collision as resisting the flow. Tunnelling between modes gives 7% of it, or 0.11 W/(m K), which is left out of the shares of the heat above. Our own correction for the longest sound waves, which phono3py's mesh samples poorly, gives 9% of the conductivity. In grains of 100 nm, whose walls scatter every phonon, it is 1.27 W/(m K), or 77% as much. That includes 0.11 W/(m K) of tunnelling, which was calculated again with the walls' scattering added to the modes' widths. Of the heat in those grains, tunnelling aside, half is carried below 39 cm⁻¹ and nine tenths below 69, and the lowest three branches carry 88%. With tunnelling, the conductivity within such a grain is 1.14 W/(m K) along a, 1.14 along b and 1.53 along c. Tunnelling isn't calculated again for the mean values without four-phonon scattering and with one isotope of each element, but is held at 0.11 W/(m K).", "By the fitted force constants, the lowest optical mode at Γ is 81 cm⁻¹, moving the atoms mostly perpendicular to c, with 63% of its kinetic energy on In (43% on In2 and 20% on In1), 21% on S and 17% on Cu; and the lowest mode of the waves that double the cell, at q = (1/2, 1/2, 0), is 38 cm⁻¹, with 74% of its kinetic energy on In (51% on In2 and 23% on In1) and 23% on S. Under 40 cm⁻¹ the fit can be off by tens of cm⁻¹, and can hide a weak instability. A mode can be low because its atoms are heavy, so these shares needn't show which atom is held most loosely.", "At 600 K its phonons are strongly damped. Heat then also shifts their frequencies, which is left out, and can change the value by a third or more.", "A separate calculation of its harmonic spectrum, by frozen waves, found no imaginary mode at its own wavevectors.", "The remaining notes are on the crystal's structure and ground state.", "Another structure of this formula, one from the Materials Project in space group Fd-3m, lies 35 meV per atom below the crystal.", "The magnetic order is undecided, since the lowest states are too close to rank with confidence. DFT often gives a metal weak moments that the real one lacks, so this one's may not be real."]}, "run_times": {"this_property": ["Drawing of randomly displaced supercells: 2 s on 4 vCPUs (AMD EPYC).", "r²SCAN single point, 210 runs (spin-polarised): from 15 s (21 atoms, 32 k-points) to 95 s (35 atoms, 32 k-points) on 16 vCPUs, summing to 2.0 h.", "phono3py and FourPhonon, phonon Boltzmann transport with three-phonon scattering and randomly sampled four-phonon processes, after a fit of force constants to given forces (7 atoms, 1,690 three-phonon q-points): 5.0 min on 16 vCPUs (AMD EPYC).", "Together these used 33 vCPU-hours."]}}